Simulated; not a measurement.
{"formula": "C11H22INO2", "space_group": "P2_1", "property": "relaxed structure and formation energy", "method": {"name": "r²SCAN+rVV10", "program": "dft", "known_error": "On molecular and organic crystals with hydrogen in our tests, none with a Hubbard U, it put 14 formation energies 0.1 eV per atom below their measured enthalpies, and made volumes 5% too small, on average. Its competing phases and elements may have used any of our builds. Put on one zero, their energies agreed within 0.13 meV per atom in nine of ten, but about one magnetic run in fifty ended in another state."}, "notes": ["The values with spin–orbit coupling rest on a further run, with no atom moved. All the others leave it out.", "The hull is built from a list of measured and predicted phases of these elements, in the same method. Most of those were relaxed by a learned potential and then loosely by DFT, which in a few left the potential's cell as it was.", "The formation energy leaves out zero-point energy, which matters with so much hydrogen.", "The cohesive energy is relative to free atoms, and not to free molecules.", "An organic compound can lie far above the hull and still keep, since its bonds change only over high barriers.", "The groups are judged by their atoms' distances, and leave out bonds to metals.", "A label such as C1 counts that element's sites, in the structure's order.", "The formation energy is relative to graphite, H₂ molecules, O₂ molecules, N₂ molecules and solid I₂.", "Our list of phases has no other structure of this formula, so none was compared.", "In a crystal of molecules, the gap in r²SCAN+rVV10 was typically 35 to 45% narrower than by G₀W₀ in our tests.", "With spin–orbit coupling a gap in r²SCAN+rVV10 is usually too narrow, so it needn't be nearer the real one than the gap without."], "structure": {"cell": {"a": 8.092, "b": 10.51, "c": 7.991, "beta": 109.38}, "sites": [["C", "2a", 0.0104, -0.0014, 0.3383], ["C", "2a", 0.0497, 0.6247, 0.6055], ["C", "2a", 0.0539, 0.5, 0.8659], ["C", "2a", 0.1146, 0.6357, 0.9195], ["C", "2a", 0.1767, 0.8233, 0.7548], ["C", "2a", 0.1899, 0.1406, 0.8363], ["C", "2a", 0.2487, 0.6503, 0.104], ["C", "2a", 0.3258, 0.1218, 0.0191], ["C", "2a", 0.3607, 0.632, 0.7947], ["C", "2a", 0.4342, 0.6061, 0.1193], ["C", "2a", 0.4918, 0.6656, 0.9743], ["H", "2a", 0.0026, 0.6974, 0.9093], ["H", "2a", 0.0491, 0.9731, 0.0814], ["H", "2a", 0.0585, 0.1921, 0.4404], ["H", "2a", 0.0446, 0.418, 0.6122], ["H", "2a", 0.0429, 0.8558, 0.7315], ["H", "2a", 0.0587, 0.1159, 0.8354], ["H", "2a", 0.115, 0.6158, 0.5067], ["H", "2a", 0.1531, 0.9924, 0.3922], ["H", "2a", 0.1627, 0.4344, 0.9205], ["H", "2a", 0.1873, 0.2393, 0.7925], ["H", "2a", 0.2188, 0.8475, 0.6426], ["H", "2a", 0.2044, 0.589, 0.1926], ["H", "2a", 0.2186, 0.0814, 0.7371], ["H", "2a", 0.2656, 0.8645, 0.8752], ["H", "2a", 0.2898, 0.1759, 0.1191], ["H", "2a", 0.3481, 0.7946, 0.2621], ["H", "2a", 0.3317, 0.0217, 0.0588], ["H", "2a", 0.3495, 0.529, 0.7773], ["H", "2a", 0.3986, 0.6716, 0.6863], ["H", "2a", 0.4256, 0.4341, 0.2093], ["H", "2a", 0.4797, 0.1383, 0.7503], ["H", "2a", 0.4967, 0.7688, 0.994], ["O", "2a", 0.2493, 0.7801, 0.1536], ["O", "2a", 0.4443, 0.472, 0.1049], ["N", "2a", 0.1795, 0.6821, 0.7709], ["I", "2a", 0.3746, 0.3514, 0.4739]], "relaxed_in": "r²SCAN+rVV10", "before_relaxation": {"source": "a measured one from the Crystallography Open Database", "space_group": "P2_1", "cell": {"a": 8.186, "b": 10.83, "c": 8.199, "beta": 110.37}, "sites": [["C", "2a", 0.0047, 0, 0.3365], ["C", "2a", 0.0506, 0.6202, 0.6098], ["C", "2a", 0.0545, 0.5004, 0.8627], ["C", "2a", 0.1143, 0.6328, 0.9157], ["C", "2a", 0.1736, 0.8153, 0.7554], ["C", "2a", 0.1905, 0.1448, 0.8342], ["C", "2a", 0.2478, 0.647, 0.0989], ["C", "2a", 0.328, 0.1219, 0.0135], ["C", "2a", 0.3601, 0.631, 0.7992], ["C", "2a", 0.4331, 0.606, 0.1181], ["C", "2a", 0.4902, 0.6637, 0.9777], ["H", "2a", 0.0115, 0.6816, 0.9092], ["H", "2a", 0.041, 0.9782, 0.0988], ["H", "2a", 0.0493, 0.1739, 0.4401], ["H", "2a", 0.0487, 0.4318, 0.6238], ["H", "2a", 0.0572, 0.844, 0.7352], ["H", "2a", 0.0767, 0.1298, 0.8389], ["H", "2a", 0.1055, 0.6068, 0.5237], ["H", "2a", 0.1303, 0.9912, 0.3866], ["H", "2a", 0.1495, 0.4427, 0.9122], ["H", "2a", 0.198, 0.2289, 0.8002], ["H", "2a", 0.2083, 0.8386, 0.6592], ["H", "2a", 0.2088, 0.5977, 0.1787], ["H", "2a", 0.2106, 0.0903, 0.7508], ["H", "2a", 0.2517, 0.8517, 0.8603], ["H", "2a", 0.2956, 0.166, 0.1006], ["H", "2a", 0.3265, 0.7868, 0.2367], ["H", "2a", 0.3312, 0.0345, 0.0402], ["H", "2a", 0.3562, 0.542, 0.7853], ["H", "2a", 0.3994, 0.6661, 0.7103], ["H", "2a", 0.4405, 0.4434, 0.1945], ["H", "2a", 0.4867, 0.1324, 0.7679], ["H", "2a", 0.4914, 0.7537, 0.9913], ["O", "2a", 0.2466, 0.7736, 0.1448], ["O", "2a", 0.4442, 0.4756, 0.1053], ["N", "2a", 0.1791, 0.678, 0.773], ["I", "2a", 0.3845, 0.3508, 0.4717]]}}, "values": {"formation_energy_eV_per_atom": -0.259, "energy_above_hull_meV_per_atom": 117, "cohesive_energy_eV_per_atom": 4.26, "band_gap_eV": 4.94, "gap_is_direct": true, "least_direct_gap_eV": 4.94, "density_g_per_cm3": 1.7, "volume_Å3_per_atom": 8.66, "magnetic_order": "none", "formation_energy_with_spin_orbit_eV_per_atom": -0.258, "band_gap_with_spin_orbit_eV": 4.75, "least_direct_gap_with_spin_orbit_eV": 4.75, "covalent_groups_of_non_metals_per_formula_unit": {"C11H22NO2": 1}, "dimensions_of_bonding": 0, "is_polar": true, "nearest_neighbours_Å": {"H–O": 0.98, "C–H": 1.08, "C–N": 1.49, "H–I": 2.44}, "neighbours": {"C1, C3 and C8": "2 H at 1.09 to 1.10 Å (106 to 108° apart) and 2 C at 1.52 to 1.54 Å (C–C–C 106 to 112°)", "C2 and C9": "2 H at 1.09 Å (108 to 110° apart), 1 N at 1.51 Å and 1 C at 1.52 to 1.53 Å (N–C–C 107 to 113°)", "C4": "1 H at 1.09 Å, 2 C at 1.52 Å and 1 N at 1.53 Å", "C5": "3 H (1 at 1.08 and 2 at 1.09 Å) and 1 N at 1.49 Å", "C6": "3 H at 1.09 Å and 1 C at 1.52 Å", "C7 and C10": "1 H at 1.10 Å, 1 O at 1.42 Å and 2 C at 1.52 to 1.54 Å", "C11": "1 H at 1.09 Å and 3 C (2 at 1.52 and 1 at 1.53 Å)", "H1, H2, H3, H4, H5, H6, H7, H8, H9, H10, H11, H12, H13, H14, H15, H17, H18, H19, H21 and H22": "1 C at 1.08 to 1.10 Å", "H16": "1 O at 0.98 Å, facing 1 I at 2.59 Å (O–H···I 173°)", "H20": "1 O at 0.98 Å, facing 1 I at 2.44 Å (O–H···I 177°)", "O1 and O2": "1 H at 0.98 Å and 1 C at 1.42 Å", "N": "4 C (1 at 1.49, 2 at 1.51 and 1 at 1.53 Å)", "I": "1 H at 2.44 Å"}, "lowest_mixture_of_other_formulas": [{"formula": "CH4", "space_group": "I-43m", "share_of_atoms": 0.473, "formation_energy_eV_per_atom": -0.258, "structure_is_from": "the Materials Project"}, {"formula": "C", "share_of_atoms": 0.203}, {"formula": "H2O", "space_group": "R-3", "share_of_atoms": 0.162, "formation_energy_eV_per_atom": -1.067, "structure_is_from": "the Materials Project"}, {"formula": "NH4I", "space_group": "P4/nmm", "share_of_atoms": 0.162, "formation_energy_eV_per_atom": -0.499, "structure_is_from": "the Materials Project"}], "energy_above_that_mixture_meV_per_atom": 117}, "measured": ["Measured at 298 K: a = 8.186 Å, b = 10.830 Å, c = 8.199 Å and β = 110.37° (Acta Crystallographica E, 2011; COD 2232567). The relaxed volume is 5.9% smaller. In the measured cell, the relaxed fractional coordinates put every atom but H within 0.09 Å of its measured place, and every H within 0.24 Å. A measured place of H is often rough, above all where it was found with X-rays, which hardly see H and put it too near the atom that it is bonded to."], "notes_on_the_results": {"notes": ["DFT reaches this structure both by itself and after a learned potential has taken the relaxation's first steps. No distortion of lower symmetry was looked for, except any that an order of spins or orbitals brings, so the crystal may be unstable against one.", "Its volume ends 6% smaller than in the measured structure from which it began. The calculation leaves out thermal and zero-point expansion.", "The strongest bonds, judged by their lengths, form separate C₁₁H₂₂O₂N groups and single I atoms, and the shortest contact between those is H–H at 2.08 Å. That joins two of one kind of part, and not parts of different kinds. Between atoms other than H it is C–O at 3.29 Å.", "No moments survive from a start with parallel spins.", "The band gap is direct, at Γ. The valence bands are as high at the zone-boundary point k = (0, 0, 0.5), to within 0.01 eV. Here k is in the reciprocal axes of the conventional cell."]}, "run_times": {"relaxation_and_ground_state": ["The learned potential PET-MAD, first guess at the structure, which DFT may not use (74 atoms): 64 s on 4 vCPUs (AMD EPYC).", "r²SCAN+rVV10 single point, 3 runs (74 atoms): from 8 s (12 k-points) to 19 s (16 k-points, spin-polarised) on 16 vCPUs (AMD EPYC), summing to 44 s.", "r²SCAN+rVV10 relaxation, 4 runs (74 atoms): from 15 s (12 k-points, 6 steps) to 38 s (60 k-points, 2 steps) on 16 vCPUs, summing to 1.9 min.", "r²SCAN+rVV10 single point with band energies, 2 runs (74 atoms, 16 k-points): 16 s (bands at 21 k-points) and 55 s (bands at 69 k-points) on 16 vCPUs.", "r²SCAN+rVV10+SOC single point with band energies, 2 runs (74 atoms, 12 k-points): 35 s (with a search for the band edges over many further k-points) and 50 s (bands at 13 k-points) on 16 vCPUs (AMD EPYC).", "Together these used 88 vCPU-minutes."]}}